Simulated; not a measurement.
{"formula": "LaNiRhGe2", "space_group": "I-4m2", "property": "electric field gradients and quadrupole couplings", "method": {"name": "r²SCAN", "program": "our DFT code", "known_error": "In our tests on 74 crystals, none a known magnet or with a U, 83 quadrupole couplings lay typically 10% from the measured ones, but small ones can be far off, and in four salts with nearly degenerate d orbitals Fe's Mössbauer splittings were mostly 1.6 to 3 times too large."}, "notes": ["The gradients are for atoms at rest. Vzz is the tensor's principal value of largest size. A coupling is the size of eQVzz/h, for the isotope's tabulated quadrupole moment Q (Stone, IAEA, INDC(NDS)-0833, 2021).", "The gradient at Ni is less sure than the known error says. In our repeats of gradients over 0.3 × 10²¹ V/m² that passed our other checks, our DFT code's and VASP's sizes differed by over a quarter at 17 of 48 sites of Ni and 12 of 44 of Ir, against 4% of all others.", "The gradients are those of the magnetic state, whose order, uneven filling of the orbitals or slight distortion can give a site a gradient or an asymmetry that the structure's symmetry forbids. Where it makes a site's atoms differ, the largest is given. An NQR line leaves out the hyperfine field of that order, which would split it.", "The remaining notes are on the crystal's structure and ground state.", "r²SCAN can give a metal moments that are too large, or that the real one lacks, and can choose the wrong order."], "caution": "Some of these results are doubtful; see the notes after them.", "structure": {"cell": {"a": 4.188, "c": 10.356}, "sites": [["La", "2a", 0, 0, 0], ["Ni", "2c", 0, 0.5, 0.25], ["Rh", "2d", 0, 0.5, 0.75], ["Ge", "4e", 0, 0, 0.3705]], "relaxed_in": "r²SCAN", "starting_structure": "a calculated one from the Alexandria database"}, "values": {"sites": {"La": {"Vzz_1e21_V_per_m2": -3.12, "asymmetry": 0.0, "Vzz_axis": "along c", "isotope": "139La", "quadrupole_coupling_size_MHz": 15.6, "highest_NQR_line_MHz": 3.33}, "Ni": {"Vzz_1e21_V_per_m2": -4.39, "asymmetry": 0.0, "isotope": "61Ni", "quadrupole_coupling_size_MHz": 17.2, "highest_NQR_line_MHz": 8.59}, "Rh": {"Vzz_1e21_V_per_m2": -4.31, "asymmetry": 0.0}, "Ge": {"Vzz_1e21_V_per_m2": 7.99, "asymmetry": 0.41, "isotope": "73Ge", "quadrupole_coupling_size_MHz": 37.9, "highest_NQR_line_MHz": 6.22}}}, "ground_state": {"method": "r²SCAN", "program": "our DFT code", "energy_above_hull_meV_per_atom": 74, "magnetic_order": "ferromagnetic"}, "notes_on_the_results": {"notes": ["At Ni, Rh and Ge, a coarser mesh of k-points may change the gradient by up to a quarter, or by 0.04 × 10²¹ V/m² where it is small.", "The remaining notes are on the crystal's structure and ground state.", "The crystal lies 74 meV per atom above another structure of this formula, one built by analogy with a form of LaNiRhSn₂, in space group P4/nmm."]}, "run_times": {"this_property": ["Our DFT code, r²SCAN single point with electric field gradients (5 atoms, 4,608 k-points, spin-polarised): 98 s on 16 vCPUs (Intel Xeon).", "Our DFT code, r²SCAN single point with electric field gradients (5 atoms, 2,025 k-points, spin-polarised): 3.0 min on 4 vCPUs (Intel Xeon).", "Together these used 38 vCPU-minutes."]}}